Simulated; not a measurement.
{"step": "CH2NCH* → CH2NC* + H*", "face": "NiSi(010)", "about": "Part of a network of reactions for the thermal atomic layer deposition of NiSi on itself. The slab was cut from the crystal at rev-vdW-DF2's lattice (a = 5.156, b = 3.364, c = 5.600 Å), and is 6.7 Å thick, with its lowest 40% of atoms held and Ni and Si outermost. In rev-vdW-DF2 its surface energy is 16% above that of the lowest face that was tried, (111), at chemical potentials midway between those of the film's equilibria with its two neighbouring solids. In rev-vdW-DF2's tests of this slab with Cl, CO and an adatom, a finer k-mesh than the energies' moved an energy of adsorption by up to 0.01 eV (0.9%), a wider cell (where the site was the same) by 0.05 eV (3.9%), and more held layers by 0.03 eV (2.3%), where the percentages are of those energies' mean size. Large adsorbates in the wide cell also shift the top atoms sideways, by up to 0.5 Å, which those tests don't cover. ", "method": "Plane-wave PAW DFT in our DFT code. rev-vdW-DF2 made the structures and vibrations, from starts that learned potentials proposed, and r²SCAN+rVV10, optB88-vdW and RPBE are single points on those structures. optB88-vdW is close kin to rev-vdW-DF2, so their agreement shows little, and RPBE has no dispersion, so it binds large fragments too weakly. A star marks what is adsorbed. Each fragment is alone in its cell on a clean face, where a film that grows is crowded and rough. Energies are electronic, with no zero-point energy unless they say so. The slab is Ni40Si40, with its lowest 32 atoms held, in a cell of 1.16 nm² by 22.5 Å, with a dipole correction. Its k-mesh is 2×2 shifted for structures and 3×3 shifted for energies, which are extrapolated from a Gaussian smearing of 0.2 eV. Each energy had a search for lower electronic states. rev-vdW-DF2's also tested for a magnet, and the other methods have spin only where it found one. Wavenumbers are with the slab held still, so by the reduced mass the stretch of a bond to one of its atoms is too low, by up to about half where that atom is much the lighter. Reactants and products are each at their lowest found, and apart, from runs that aren't among those timed here. Atoms count as bonded within 1.22 times the sum of their covalent radii plus 0.1 Å, and hollows of different stacking aren't told apart.", "search": "The learned potential PET-MAD began 18 scans and 40 guesses with the bonds half made, and refined the lowest, which it also tried at 24 other places. Another learned potential climbed from 32 copies of the lowest tops. DFT tried 1 of the lowest paths, and a lower one may exist. Moves between sites and conformers are taken to be faster than the step. One calculator jumped between all these structures, which is the likely cause of any warning on its trajectory's energy.", "known_errors": ["Against 15 barriers of small molecules on Ru, Rh, Ir and NiAl, derived from measurements (three are those of functionals that match molecular beams, one of them RPBE), the mean absolute error was 0.41 eV (46% of the mean size) in rev-vdW-DF2, 0.50 (55%) in r²SCAN+rVV10, 0.35 (39%) in optB88-vdW and 0.16 (18%) in RPBE. On average rev-vdW-DF2 put the 7 from the gas 0.56 eV (77%) too low, the 5 splittings on the surface 0.29 eV (31%) too low and the 3 recombinations 0.28 eV (22%) too high. In rev-vdW-DF2, 29 differences between them of over 0.2 eV (0.87 on average) were 58% off, and 86% had the right sign. So rev-vdW-DF2 missed our pass mark (0.2 eV and 25%, with differences under 50% off and 85% right in sign). RPBE met it. Trends between faces are barely tested. No measured case had a halogen, a precursor or a large ligand, or was on Mo or a silicide.", "A random 162 steps were searched again on PET-MAD alone, about three times as hard and from another seed. In rev-vdW-DF2 its top was over 0.1 eV lower (about 14% of a typical barrier) in 24, and that much higher in 11. Only 10 of the lower ones were converged saddles that lead to the products, and those were at most 0.5 eV lower.", "As a test of the program alone, VASP made r²SCAN+rVV10 single points on the same structures for 1099 steps of smaller fragments without spin. Its barriers differed from our DFT code's by a mean 0.004 eV (0.6% of their mean size), and by at most 0.03."], "outcome": "The top is a saddle that was converged on DFT's forces, with a negative curvature along its mode. DFT relaxations from its two sides gave the structures before and after it. Those could stop at 0.05 eV/Å, so either may be a shelf and no true minimum.", "top_above_the_reactants_eV": {"rev-vdW-DF2": 1.18, "r²SCAN+rVV10": 1.22, "optB88-vdW": 1.25, "RPBE": 1.24, "range": "0.07 eV, 6% of their mean size (0.07 eV without RPBE)"}, "reaction_energy_eV": {"rev-vdW-DF2": 0.38, "r²SCAN+rVV10": 0.31, "optB88-vdW": 0.37, "RPBE": 0.34, "range": "0.07 eV, 20% of their mean size (0.07 eV without RPBE)", "signs": "agree"}, "rates": {"about": "By transition-state theory, at kT/h over the highest in free energy of the top and the two sides, with no tunnelling, diffusion or count of equivalent paths. Where two fragments meet, a constant is per site, and is to be multiplied by both coverages. The adsorbate's atoms vibrate harmonically on a rigid slab, with imaginary modes and those under 50 cm⁻¹ raised to that, which understates the entropy of what is loosely bound.", "°C": [200, 300, 400], "forward": {"rev-vdW-DF2_zero_point_change_to_the_top_eV": -0.15, "rev-vdW-DF2_prefactor_over_the_top_at_300_°C_per_s": "1.2e+13", "log10_rate_constant_per_s": {"rev-vdW-DF2": [2.0, 4.0, 5.4], "r²SCAN+rVV10": [1.6, 3.7, 5.1], "optB88-vdW": [1.2, 3.3, 4.9], "RPBE": [1.4, 3.5, 5.0], "range": [0.8, 0.7, 0.5], "range_without_RPBE": [0.8, 0.7, 0.5]}}, "backward": {"rev-vdW-DF2_zero_point_change_to_the_top_eV": -0.05, "rev-vdW-DF2_prefactor_over_the_top_at_300_°C_per_s": "9.7e+12", "log10_rate_constant_per_s": {"rev-vdW-DF2": [4.9, 6.4, 7.4], "r²SCAN+rVV10": [3.8, 5.5, 6.6], "optB88-vdW": [4.1, 5.7, 6.8], "RPBE": [3.9, 5.5, 6.7], "range": [1.1, 0.9, 0.8], "range_without_RPBE": [1.1, 0.9, 0.8]}}}, "in_rev-vdW-DF2": {"apart": {"CH2NCH*": "C to 1 Ni and 1 Si; N to 1 Si; C to 1 Si", "CH2NC*": "C to 2 Si; N to 1 Ni; C to 1 Si", "H*": "H to 1 Si"}, "along_the_path": {"before": {"eV_against_the_top_on_the_structures_mesh": -1.18, "parting_C1–H2_Å": 1.1, "bonded": "C to 1 Ni and 1 Si; N to 1 Si; C to 1 Si"}, "top": {"eV_against_the_top_on_the_structures_mesh": 0.0, "parting_C1–H2_Å": 1.87, "bonded": "C to 1 Ni and 1 Si; H to 1 Ni; N to 1 Si; C to 1 Si"}, "after": {"eV_against_the_top_on_the_structures_mesh": -0.35, "parting_C1–H2_Å": 2.46, "bonded": "C to 1 Ni and 1 Si; H to 2 Ni; N to 1 Si; C to 1 Si"}}, "at_the_top": {"bonds_to_the_slab_Å": {"C1–Si(s)": [1.86], "C1–Ni(s)": [1.87], "H2–Ni(s)": [1.49], "N3–Si(s)": [1.83], "C4–Si(s)": [1.99]}, "own_bonds_Å": {"C1–N3": 1.35, "N3–C4": 1.47, "C4–H5": 1.1, "C4–H6": 1.1}, "bader_charge_e": -2.04, "bader_charges_e": {"C1": -0.42, "H2": -0.07, "N3": -1.36, "C4": -0.27, "H5": 0.04, "H6": 0.04}, "work_function_eV": {"clean": 5.01, "with_it": 4.75}, "d_band_centre_of_the_bonded_atoms_when_clean_eV": -1.77, "largest_move_of_a_slab_atom_Å": 0.26, "wavenumbers_cm-1": "571i 204 283 325 382 394 479 548 649 753 894 1117 1169 1263 1384 1895 2927 2993", "structure_Å": "C1 0.00 0.00 0.78; H2 1.61 0.72 1.40; N3 -0.86 0.92 1.28; C4 -0.41 2.27 1.67; H5 0.43 2.18 2.38; H6 -1.25 2.78 2.16; Si(s) 0.09 -1.76 0.21; Ni(s) 1.73 0.09 0.06; Si(s) -2.10 0.99 -0.06; Si(s) 0.22 3.33 0.10"}}, "run_times": ["a search for a fragment's poses with the learned potential PET-MAD (86 atoms): 484 s on 16 vCPUs (AMD EPYC).", "a search for a step's saddles with the learned potential PET-MAD (86 atoms): 969 s on 16 vCPUs (AMD EPYC).", "rev-vdW-DF2 search for a saddle and its ends in our DFT code, with the learned potential PET-MAD choosing the steps (86 atoms): 416 s on 16 vCPUs (AMD EPYC).", "rev-vdW-DF2 relaxation of a slab in our DFT code (80 atoms): 40 s on 16 vCPUs (Intel Xeon).", "rev-vdW-DF2 single point on a slab in our DFT code, with a search for lower electronic states, 3 runs (80 to 86 atoms): 25 to 729 s each on 16 vCPUs (AMD EPYC, Intel Xeon).", "r²SCAN+rVV10 single point on a slab in our DFT code, with a search for lower electronic states, 2 runs (80 to 86 atoms): 140 to 243 s each on 16 vCPUs (AMD EPYC, Intel Xeon).", "optB88-vdW single point on a slab in our DFT code, with a search for lower electronic states, 2 runs (80 to 86 atoms): 48 to 51 s each on 16 vCPUs (AMD EPYC, Intel Xeon).", "RPBE single point on a slab in our DFT code, with a search for lower electronic states, 2 runs (80 to 86 atoms): 28 to 113 s each on 16 vCPUs (AMD EPYC, Intel Xeon).", "searches for saddles and their ends with a learned potential, and not DFT (86 atoms): 22 s on one shared H100.", "rev-vdW-DF2 force constants of an adsorbate by finite differences in our DFT code (86 atoms): 504 s on 16 vCPUs (AMD EPYC)."]}